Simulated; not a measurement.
{"formula": "La3Np2O10", "space_group": "P-1", "property": "Mössbauer parameters", "of": {"nucleus": "237Np"}, "method": {"name": "r²SCAN", "program": "dft", "known_error": "In our tests its isomer shifts missed 6 measured ones by 6 mm/s on average, of a range of 92."}, "notes": ["The parameters are for atoms at rest. They are calculated with harder PAW data than usual. Velocities are for the γ ray of 59.54 keV. They are calculated without the U, on the structure and in the magnetic order that r²SCAN+U gave. The coupling is eQVzz, for the ground level's tabulated quadrupole moment Q of +3886 mb (Stone, IAEA, INDC(NDS)-0833, 2021). A site's number counts its element's sites in the structure's order.", "The isomer shift is against NpAl₂, from the density at the nucleus by a straight line that is fitted to the measured shifts of 6 sites. So few sites, of which only one is in a metal, make the known error itself unsure. The one of Np(VI) was missed by 16 mm/s when it was left out of the fit. We haven't compared this nucleus's calculated couplings with measured ones.", "Spin–orbit coupling is left out, which can move the gradients at and beside Np. In our tests it moved some heavy elements' by next to nothing, and Bi's in Bi₂Se₃ by over half.", "The gradients are those of the magnetic state, whose order, uneven filling of the orbitals or slight distortion can give a site a gradient or an asymmetry that the structure's symmetry forbids.", "The remaining notes are on the crystal's structure and ground state.", "The ground state's moments on neptunium are the spins alone, without the orbital moments that spin–orbit coupling brings. The real moments on neptunium, and their order, may be quite different, or they may vanish.", "With spin–orbit coupling a gap in r²SCAN+U is usually too narrow, so it needn't be nearer the real one than the gap without.", "r²SCAN+U can choose the wrong magnetic order, or give one to a crystal that really has none."], "caution": "The crystal's structure or ground state is in some doubt; see the notes after the results.", "structure": {"cell": {"a": 7.112, "b": 7.546, "c": 8.675, "alpha": 102.7, "beta": 97.4, "gamma": 105.74}, "sites": [["La", "1a", 0, 0, 0], ["La", "1c", 0, 0.5, 0], ["La", "2i", 0.1979, 0.3959, 0.3944], ["La", "2i", 0.3844, 0.7937, 0.7969], ["Np", "2i", 0.2117, 0.9053, 0.3926], ["Np", "2i", 0.3978, 0.2962, 0.7986], ["O", "2i", 0.0481, 0.2085, 0.8047], ["O", "2i", 0.047, 0.7243, 0.8432], ["O", "2i", 0.1409, 0.6981, 0.5249], ["O", "2i", 0.1625, 0.1374, 0.5253], ["O", "2i", 0.2696, 0.0993, 0.2509], ["O", "2i", 0.2641, 0.6692, 0.2511], ["O", "2i", 0.3453, 0.5418, 0.9534], ["O", "2i", 0.3623, 0.109, 0.9412], ["O", "2i", 0.4404, 0.0301, 0.634], ["O", "2i", 0.4451, 0.4922, 0.6602]], "relaxed_in": "r²SCAN+U (U = 1 eV on Np)", "starting_structure": "a guess, made by putting other elements into another crystal's structure, and relaxing or resizing it with learned potentials"}, "values": {"sites": {"Np1": {"isomer_shift_mm_per_s": -51, "quadrupole_coupling_mm_per_s": null}, "Np2": {"isomer_shift_mm_per_s": -29, "quadrupole_coupling_mm_per_s": null}}, "mean_isomer_shift_mm_per_s": -40}, "ground_state": {"method": "r²SCAN+U", "program": "dft", "energy_above_hull_meV_per_atom": 15, "magnetic_order": "ferromagnetic", "kind_of_order_is_decided_in_this_method": false}, "notes_on_the_results": {"notes": ["At Np1 the calculation gives a quadrupole coupling eQVzz of +70.05 mm/s, from Vzz = +35.8 at 69° to its shortest bond (to O) and η = 0.55, with Vzz in 10²¹ V/m².", "At Np2 the calculation gives a quadrupole coupling eQVzz of +47.24 mm/s, from Vzz = +24.1 at 89° to its shortest bond (to O) and η = 0.66, with Vzz in 10²¹ V/m².", "No quadrupole coupling is given as a value, since the f shell may be partly filled, and this calculation can't be relied on for which of its orbitals are filled.", "No hyperfine field is given, since at Np it usually comes mostly from the 5f electrons' orbital moment, which needs spin–orbit coupling.", "The remaining notes are on the crystal's structure and ground state.", "The magnetic order is undecided, since the lowest states are too close to rank with confidence.", "The gap depends on the order: in r²SCAN+U and on the same k-points, another state, with opposed spins and no net moment, has a gap that is 0.14 eV wider.", "The electrons with a U may settle in several states, and this is the lowest that a search found in this cell."]}, "run_times": {"this_property": ["r²SCAN single point, 2 runs (30 atoms, spin-polarised): 50 s (30 k-points) and 3.2 min (112 k-points) on 16 vCPUs (Intel Xeon).", "r²SCAN single point with electric field gradients (30 atoms, 112 k-points, spin-polarised, 800 eV cutoff): 5.4 min on 16 vCPUs (Intel Xeon).", "Together these used 2.5 vCPU-hours."]}}